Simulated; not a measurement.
{"material": "amorphous Sb₃₇Se₆₃", "family": "infrared chalcogenide glasses", "design": {"base": "Se", "second": "Sb", "second_percent": 37, "third": null, "third_percent": 0, "fourth": null, "fourth_percent": 0}, "nominal_atomic_percent": {"Sb": 37.0, "Se": 63.0}, "method": "A learned potential (a NEP) made 4 melts of about 100 atoms at 1400 K. The DFT code then cooled them on r²SCAN+rVV10's own forces, from 1200 to 300 K at 14 K/ps under 0.3 GPa, at Γ, with large-core PAW datasets, a cutoff of 300 eV, a smearing of 0.15 eV, steps of 10 fs and a loose convergence of the electrons. It then relaxed the atoms and the volume at 0 K, with its usual datasets. The load was chosen to bring six trial glasses near their measured densities when a learned potential cooled them. So fast a quench leaves more disorder than a real glass has, and the composition may really crystallise or unmix. The DFT code calculated the cells in r²SCAN+rVV10 at Γ, without spin. A cell counts as relaxed if no force is over 0.15 eV/Å. A learned potential proposes how the ions follow a strain or a field, and directions in which it slides are pinned. That can leave one cell's modulus a fifth too high. The moduli are Voigt's averages, an upper bound. Neighbours are counted within 0.4 Å of the sum of their covalent radii but not across four-membered rings, and their means are over the atoms. The mean bond length averages each kind of bond's median. The formation energy is from the elements' crystals, in the same build and at the same cutoff but on their own k-meshes, with no correction. The electrons' responses are plain r²SCAN's. ε∞ and the Born charges are by perturbation theory, on a shifted 2×2×2 mesh. The spectrum is the DFT code's, of independent electrons on a 2×2×2 mesh, with the empty bands raised by HSE06's shift. Tauc's line is fitted where α is 100,000 to 400,000 per cm. The index is at 1550 nm, from that spectrum alone. The index leaves out the defects' absorption, below the Tauc gap or under 0.25 eV in r²SCAN. From that cut up to the foot of the range of Tauc's fit, or to 0.2 eV above the cut if that is higher, ε₂ is capped by a curve of Tauc's form, (1 − cut/E)², which is scaled to meet the spectrum there, so that ε₂ falls to zero with no step. That shape is a choice. The index's standard error holds the cut and the cap still. A nearly gapless cell's index can be a fifth from the others'. In plain r²SCAN the mean gap of the cells is 1.22 eV at Γ, but 1.11 eV on the spectrum's mesh, so a gap at Γ can overstate a cell's band gap.", "check_against_measurements": "None of these values has been checked against measurements.", "density_g_per_cm3": {"mean": 5.094, "standard_error": 0.037, "cells": 4}, "youngs_modulus_gpa": null, "refractive_index": {"mean": 3.163, "standard_error": 0.031, "cells": 4}, "static_dielectric_constant": {"mean": 24.55, "standard_error": 1.194, "cells": 4}, "tauc_gap_ev": {"mean": 1.465, "standard_error": 0.034, "cells": 4}, "mean_coordination": {"mean": 2.475, "standard_error": 0.005, "cells": 4}, "mean_bond_length_angstrom": {"mean": 2.616, "standard_error": 0.002, "cells": 4}, "formation_energy_ev_per_atom": {"mean": -0.166, "standard_error": 0.003, "cells": 4}, "reuss_lower_bound_on_youngs_modulus_gpa": null, "neighbours": {"Sb": {"Se": {"number": 3.128, "median_distance_angstrom": 2.632}}, "Se": {"Sb": {"number": 1.837, "median_distance_angstrom": 2.632}, "Se": {"number": 0.246, "median_distance_angstrom": 2.372}}}, "spectrum": {"note": "Near and below the gap it includes the defect states that so fast a quench leaves. There one cell's transition can dominate, and so coarse a mesh can exaggerate it.", "photon_energy_ev": [0.5, 1.0, 1.5, 2.0, 2.5, 3.0, 3.5, 4.0, 4.5], "epsilon_2": [0.0, 0.0, 0.296, 3.499, 8.62, 12.159, 13.312, 13.159, 11.978]}, "each_cells_hse06_gap_between_levels_at_gamma_ev": [1.71, 1.456, 1.572, 1.672], "hse06_shift_of_the_spectrum_ev": 0.398, "each_cells_refractive_index": [3.195, 3.137, 3.228, 3.089], "notes_on_the_results": {"why_null": "Values of youngs_modulus_gpa and reuss_lower_bound_on_youngs_modulus_gpa that aren't known to be sound are left out.", "remarks": ["HSE06's highest filled and lowest empty levels at Γ may be a defect's.", "HSE06's shift is how much further apart it puts the six levels on each side of the gap, on average, than r²SCAN does.", "Tauc's line is fitted to the cells' mean r²SCAN spectrum of independent electrons, raised by HSE06's shift, where α is 100,000 to 400,000 cm⁻¹.", "The cells that have a spectrum have a mean density of 5.094 g/cm³.", "The index depends on the place and the shape of its cut. With a linear ramp from 0.2 eV below the cut to 0.2 eV above it, in place of the cap, it would be 3.167."]}, "run_times": ["melt and quench on a learned NEP in LAMMPS, and an anneal on PET-MAD-S 1.6, of which only 4 hot melts are used here, 6 runs (98 to 102 atoms): 1,188 to 1,775 s each on 4 vCPUs (AMD EPYC).", "r²SCAN+rVV10 dynamics in the DFT code, for one of a quench's four stages, 16 runs (98 to 102 atoms): 153 to 202 s each on one H100.", "r²SCAN+rVV10 relaxation, 4 runs (98 to 102 atoms): 79 to 129 s each on 8 vCPUs (AMD EPYC, Intel Xeon).", "r²SCAN optical spectrum and HSE06 levels in the DFT code, 4 runs (98 to 102 atoms): 116 to 170 s each on 16 vCPUs (AMD EPYC).", "r²SCAN+rVV10 elastic constants in the DFT code, with the ions' moves proposed by the learned potential PET-MAD-S 1.6, 4 runs (98 to 102 atoms): 195 to 270 s each on 16 vCPUs (AMD EPYC, Intel Xeon).", "r²SCAN response to a field in the DFT code, 4 runs (98 to 102 atoms): 21 to 28 s each on one H100.", "r²SCAN+rVV10 force constants in the DFT code, along moves proposed by the learned potential PET-MAD-S 1.6, 4 runs (98 to 102 atoms): 179 to 250 s each on 16 vCPUs (AMD EPYC, Intel Xeon)."]}